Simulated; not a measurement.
{"formula": "Rh5Pt4Ga4", "space_group": "I4/m", "property": "optical response and colour of a metal", "method": {"name": "r²SCAN", "program": "dft", "known_error": "In our tests on 21 metals, its reflectance near 633 nm missed the measured one by 4 percentage points in the median, but by 19 to 28 in copper, TiN and AuAl₂, and in an earlier test by 38 in VN."}, "notes": ["The spectrum is that of independent particles, without local fields or spin–orbit coupling. The free electrons' damping isn't calculated, but taken as 0.1 eV. The transitions between bands are smeared by 0.1 eV, and their lifetimes, which would smooth peaks and dips, are left out.", "A reflectance is a flat surface's at normal incidence, and the colour is that of its mirror reflection in daylight. They and ε are means over polarisations. The film is free-standing and has that mean ε, and the sunlight is AM1.5G. The sphere is far smaller than the wavelength, and a value for a range is a mean over photon energy.", "The lowest plasmon is taken as the first energy at which ε₁ rises through zero with an ε₂ under 2, or under 5 if that zero is sharp. The strongest peak of energy loss can lie far higher. Over 8 eV ε₁ often grazes zero, so the plasmon can be many eV wide, and another zero could have counted. Its energy hasn't been tested against measurement."], "structure": {"cell": {"a": 9.554, "c": 4.071}, "sites": [["Rh", "2a", 0, 0, 0], ["Rh", "8h", 0.3208, 0.4065, 0], ["Pt", "8h", 0.106, 0.6088, 0], ["Ga", "8h", 0.1147, 0.2341, 0]], "relaxed_in": "r²SCAN", "starting_structure": "a calculated one from the Alexandria database"}, "values": {"unscreened_plasma_energy_of_free_electrons_eV": 3.02, "least_unscreened_plasma_energy_over_polarisations_eV": 2.82, "polarisation_of_plasmon_and_onset": "along c", "lowest_plasmon_eV": 19.58, "interband_onset_eV": null, "reflectance_percent": {"450 nm": 59, "550 nm": 61, "633 nm": 63, "650 nm": 64}, "permittivity_at_633_nm": {"ε1": -7.4, "ε2": 25}, "interband_ε2": {"0.5 eV": 91, "0.75 eV": 74, "1 eV": 56, "1.25 eV": 41, "1.5 eV": 35, "2 eV": 24, "3 eV": 13, "5 eV": 7.0}, "plasmonic_quality_−ε1/ε2_at_633_nm": 0.29, "colour_CIELAB": {"L*": 83, "a*": 0, "b*": 2, "C*": 2}, "sunlight_absorbed_by_an_opaque_piece_percent": 35, "daylight_through_a_10_nm_film_percent": 19, "width_of_hyperbolic_range_eV": 0.0, "absorption_of_a_small_sphere_in_water_um2_per_um3": {"400 to 700 nm": 14, "700 to 1350 nm": 3.7}, "mean_interband_ε2_from_800_to_2500_nm": 57}, "ground_state": {"method": "r²SCAN", "program": "dft", "energy_above_hull_meV_per_atom": 35, "magnetic_order": "none"}, "notes_on_the_results": {"notes": ["The free electrons' plasma energy is 3.02 eV (2.8 across c and 3.4 along c). The plasmon is given for light polarised along c, where the crystal conducts best. That polarisation's ε₁ first rises through zero at 1.31 eV, but with an ε₂ of 37 that is too damped to count as a plasmon. The lowest zero that is sharp, or has little loss, is the plasmon at 19.58 eV.", "For light polarised along c, the ε₂ of the transitions between bands is already over 1 at 0.3 eV, the lowest energy that is looked at, so no onset is given. A clear window, in which it stays under 1 just above the plasmon, is looked for only where the plasmon lies under 5 eV.", "At 633 nm, depending on the polarisation, it reflects 63% across c and 65% along c, a contrast of 2 points.", "The absorption of a small sphere of it in water has no strong, clear peak between 0.5 and 5 eV, but rises to 59 μm² per μm³ by 5 eV. The sphere's plasmon needs ε₁ near −3.5 and a small ε₂.", "From 4.57 eV to 5.56 eV, ε₁ is negative for one polarisation and positive for another, and that is the widest of several such stretches. But to count as hyperbolic it has to be larger in size than ε₂ in both, and no such range is 0.05 eV wide. Within that stretch it comes nearest at 5.12 eV, where ε is 0.77 + 6.5i across c and −0.59 + 7.5i along c."]}, "run_times": {"this_property": ["r²SCAN single point with independent-particle optics (13 atoms, 375 k-points, 209 bands, k·p interpolation between the k-points): 3.6 min on 4 vCPUs (Intel Xeon)."]}}